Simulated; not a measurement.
{"reaction": "SnMe3(NEtMe) → SnHMe3 + MeN=CHMe", "what": "β-Hydride elimination from NEtMe in (ethylmethylamido)trimethyltin, in the gas", "ligands": {"Me": "methyl", "NEtMe": "ethylmethylamido"}, "about": "Each species is calculated as one uncharged molecule in vacuum, in its lowest form found, whatever its form in a real solid, liquid or vapour. Molecules are chosen to fill series, and some have never been made.", "series": ["β-Hydride elimination from NEtMe in MMe3(NEtMe), in the gas", "β-Hydride elimination from X in SnMe3X, in the gas", "β-Hydride elimination from NEtMe in Sn(NEtMe)Z3, in the gas"], "method": {"program": "The DFT code, in Gaussian basis sets, with all electrons and scalar relativity (X2C).", "structures": "Shapes, conformers and spins were searched with the learned potential OrbMol-v2. The lowest few of each spin were then relaxed in PBE0-D3(BJ), which also gave the harmonic vibrations. That used x2c-TZVPPall on C and H, and the energies' basis on other atoms.", "energies": "Single points on those structures, each with a search for lower electronic states, in x2c-TZVPPall (quadruple zeta from K on) with added diffuse functions, and with no counterpoise correction. Open shells are unrestricted, and so is a singlet where that lowers it. Each species has the spin that is lowest in ωB97M-V, which is the main method. ωB97M(2) is a double hybrid.", "CCSD(T)": "On restricted Hartree–Fock orbitals, in x2c-TZVPPall, plus MP2's change on going to x2c-QZVPPall with added diffuse functions. Hf to Hg instead have cc-pwCVTZ-PP and cc-pwCVQZ-PP, with core potentials. The valence is correlated, with any shells just under it, and the rest is frozen. It isn't extrapolated to a complete basis.", "thermal_terms": "An ideal gas at 1 bar, of rigid rotors with PBE0-D3(BJ)'s unscaled harmonic vibrations. The entropy of modes under about 100 cm⁻¹ is damped by Grimme's formula. Only one conformer counts, so entropies and free energies of floppy molecules are rough. All the methods share these terms, and the spin–orbit shift.", "charges_and_bond_orders": "Intrinsic charges and spin populations come from the DFT code's own form of intrinsic atomic orbitals, and bond orders are Wiberg–Mayer indices in similar orbitals.", "spin_orbit_coupling": "Its shift is that of self-consistent two-component PBE0, in a triple-zeta basis with spin–orbit core potentials on heavy atoms. A light degenerate radical has its first-order lowering instead, and a free F, Cl or Br atom has its hydride's shift plus that lowering (an atom's from the DFT code's built-in PBE atom)."}, "check_against_measurements": "This kind of step is unchecked, as the check had no such case. On 16 measured enthalpies of reductive elimination (of H2, CH4, SiH4 or a halogen, mostly from groups 13 and 14), ωB97M-V is off by a mean of 11 kJ/mol (3.7%), and passes the marks that were set beforehand.", "check_of_the_search": "Of 139 random reactions that were searched again, with 2.5 times the effort and other random starts, 0 of 263 species and 2 of 32 saddles came out over 4 kJ/mol lower. The largest fall in a barrier was 41 kJ/mol (13%). The reaction enthalpies moved by a mean of 0.1 kJ/mol (0.04%). That leaves out 1 whose repeat hadn't ended.", "products_less_reactants": {"enthalpy_at_298_K_kJ_per_mol": {"ωB97M-V": 71.6, "PBE0-D3(BJ)": 76.2, "r²SCAN-D4": 70.2, "ωB97M(2)": 73.6, "CCSD(T)": 73.8}, "agreement": "The 5 values agree on its sign. They span 6 kJ/mol, or 8% of ωB97M-V's.", "its_parts_kJ_per_mol": {"ωB97M-V electronic energy": 89.0, "spin–orbit shift": -0.1, "PBE0-D3(BJ) zero-point energy": -18.2, "heating to 298 K": 0.9}, "PBE0-D3(BJ)_entropy_at_298_K_J_per_mol_K": 166, "ωB97M-V_Gibbs_energy_at_1_bar_kJ_per_mol": {"298 K": 22, "500 K": -14, "700 K": -49}, "D3(BJ)_dispersion's_part_of_PBE0's_value_kJ_per_mol": 19.8}, "barrier": {"path": "One step, in the reactant's spin, in which a hydrogen moves from the ligand's β carbon to the centre, through a four-membered ring. No other mechanism was searched, and one may be faster.", "search": "It's the lowest found in 16 tries with the learned potential OrbMol-v2, refined in PBE0-D3(BJ). Only the potential's own saddle, which lies close by, was followed downhill to both sides.", "check_against_measurements": "This reaction counts as unchecked, as the check had too few cases like it. A check on 9 measured activation energies (of β-hydride elimination from alkyls of B, Al and Ga, and of the decay of SiH4, Si2H6 and GeH4) missed its marks, as only 5 gave a saddle in PBE0. With ωB97M-V added for such saddles, 9 of the same cases give one, and ωB97M-V is off by a mean of 10 kJ/mol (6.3%), and most on Si2H6, whose saddle lies under its products. Its changes between like molecules are 83% off, and too few are clear for a verdict.", "from_the_separate_reactants_to_the_saddle_without_tunnelling": {"enthalpy_at_298_K_kJ_per_mol": {"ωB97M-V": 243.1, "PBE0-D3(BJ)": 234.5, "r²SCAN-D4": 220.1, "ωB97M(2)": 246.7, "CCSD(T)": 245.9}, "agreement": "The 5 values agree on its sign. They span 27 kJ/mol, or 11% of ωB97M-V's.", "its_parts_kJ_per_mol": {"ωB97M-V electronic energy": 261.0, "spin–orbit shift": 0.0, "PBE0-D3(BJ) zero-point energy": -17.1, "heating to 298 K": -0.8}, "PBE0-D3(BJ)_entropy_at_298_K_J_per_mol_K": -6, "ωB97M-V_Gibbs_energy_at_1_bar_kJ_per_mol": {"298 K": 245, "500 K": 245, "700 K": 245}, "D3(BJ)_dispersion's_part_of_PBE0's_value_kJ_per_mol": 0.5}, "saddle_in_PBE0-D3(BJ)": {"imaginary_wavenumber_cm⁻¹": 883, "breaking": [{"bond": "C–H", "length_Å": 1.506, "order": 0.39}, {"bond": "Sn–N", "length_Å": 2.425, "order": 0.27}], "forming": [{"bond": "Sn–H", "length_Å": 1.966, "order": 0.35}], "moving_hydrogen's_intrinsic_charge_e": -0.15, "centre's_intrinsic_charge_e": 1.28, "atoms_Å": "Sn 0.000 0.000 0.000; C 2.147 0.379 0.060; H 2.373 1.091 0.858; H 2.478 0.795 -0.892; H 2.684 -0.551 0.248; C -0.497 -0.994 1.824; H 0.088 -1.909 1.924; H -0.258 -0.343 2.666; H -1.558 -1.232 1.825; C -0.860 1.907 -0.462; H -0.367 2.647 0.170; H -1.929 1.900 -0.264; H -0.684 2.168 -1.504; C -0.853 -2.728 -2.665; C -0.960 -1.987 -1.360; N -1.891 -1.064 -1.084; C -2.377 -0.330 -2.221; H -1.736 -3.369 -2.759; H -0.829 -2.056 -3.521; H 0.037 -3.357 -2.680; H -0.704 -2.617 -0.505; H 0.383 -1.309 -1.416; H -1.571 0.202 -2.766; H -2.886 -0.963 -2.959; H -3.093 0.423 -1.892"}}, "rates": {"method": "Transition-state theory for this one path, with no tunnelling or recrossing. It's capped where the step or its reverse would outrun the collisions of hard spheres 5 Å across. It's the forward rate alone, in the high-pressure limit, so a small molecule at a reactor's pressure can be far slower, and a surface far faster. The rates aren't checked against measurements, and an error of 10 kJ/mol changes one 8-fold at 300 °C. The methods share their entropies, whose error can be tenfold too, and isn't in the spread.", "200 °C": {"log10_of_the_rate_per_s": {"ωB97M-V": -14.1, "PBE0-D3(BJ)": -13.1, "r²SCAN-D4": -11.5, "ωB97M(2)": -14.5, "CCSD(T)": -14.4}, "spread_across_methods_in_powers_of_ten": 2.9, "in_ωB97M-V": {"set_by": "the saddle", "ΔH_kJ_per_mol": 243, "log10_of_the_prefactor_of_exp(−ΔH/RT)_per_s": 12.8}}, "300 °C": {"log10_of_the_rate_per_s": {"ωB97M-V": -9.3, "PBE0-D3(BJ)": -8.5, "r²SCAN-D4": -7.2, "ωB97M(2)": -9.6, "CCSD(T)": -9.5}, "spread_across_methods_in_powers_of_ten": 2.4, "in_ωB97M-V": {"set_by": "the saddle", "ΔH_kJ_per_mol": 243, "log10_of_the_prefactor_of_exp(−ΔH/RT)_per_s": 12.9}}, "400 °C": {"log10_of_the_rate_per_s": {"ωB97M-V": -5.9, "PBE0-D3(BJ)": -5.2, "r²SCAN-D4": -4.1, "ωB97M(2)": -6.1, "CCSD(T)": -6.1}, "spread_across_methods_in_powers_of_ten": 2.1, "in_ωB97M-V": {"set_by": "the saddle", "ΔH_kJ_per_mol": 243, "log10_of_the_prefactor_of_exp(−ΔH/RT)_per_s": 13.0}}}, "species": [{"species": "SnMe3(NEtMe)", "name": "(ethylmethylamido)trimethyltin", "formula": "C6H17NSn", "spin": "singlet", "starts_relaxed": {"by the learned potential": 32, "by DFT, until clearly higher": 3}, "in_PBE0-D3(BJ)": {"bonds_to_the_centre": [{"ligand": "Me", "count": 2, "distances_Å": {"Sn–C": 2.142}, "bond_order": 0.88, "relaxed_force_constant_N_per_m": 216, "ligand's_intrinsic_charge_e": -0.28}, {"ligand": "Me", "count": 1, "distances_Å": {"Sn–C": 2.152}, "bond_order": 0.84, "relaxed_force_constant_N_per_m": 206, "ligand's_intrinsic_charge_e": -0.3}, {"ligand": "NEtMe", "count": 1, "distances_Å": {"Sn–N": 2.056}, "bond_order": 0.78, "relaxed_force_constant_N_per_m": 241, "ligand's_intrinsic_charge_e": -0.39}], "angles_degrees": {"C–Sn–C": [110, 111], "C–Sn–N": [105, 109, 110]}, "centre's_charge_e": {"intrinsic": 1.26, "Bader": 1.74}, "dipole_moment_D": 0.82, "highest_filled_level_eV": -5.69, "orbital_gap_eV": 5.34, "zero_point_energy_kJ_per_mol": 571.8, "entropy_at_298_K_J_per_mol_K": 498, "strongest_harmonic_infrared_bands_[cm⁻¹,km/mol]": [[775, 130], [2906, 92], [2925, 120], [2984, 72], [3110, 65]], "atoms_Å": "Sn 0.000 0.000 0.000; C 0.001 0.848 1.967; H -0.887 0.524 2.510; H 0.886 0.542 2.524; H -0.011 1.936 1.900; C 1.870 0.354 -1.005; H 2.049 1.424 -1.112; H 1.856 -0.098 -1.996; H 2.688 -0.083 -0.432; C -1.653 0.759 -1.132; H -2.571 0.278 -0.795; H -1.743 1.835 -0.982; H -1.521 0.561 -2.194; C -0.651 -2.477 -2.111; C -0.010 -2.920 -0.813; N -0.262 -2.019 0.288; C 0.278 -2.550 1.517; H -0.512 -3.235 -2.883; H -0.209 -1.551 -2.488; H -1.722 -2.311 -1.978; H 1.072 -3.077 -0.980; H -0.411 -3.908 -0.542; H 1.370 -2.710 1.491; H -0.178 -3.523 1.743; H 0.060 -1.889 2.358"}}, {"species": "SnHMe3", "name": "hydridotrimethyltin", "formula": "C3H10Sn", "spin": "singlet", "starts_relaxed": {"by the learned potential": 16, "by DFT, until clearly higher": 1}, "in_PBE0-D3(BJ)": {"bonds_to_the_centre": [{"ligand": "H", "count": 1, "distances_Å": {"Sn–H": 1.722}, "bond_order": 0.92, "relaxed_force_constant_N_per_m": 208, "ligand's_intrinsic_charge_e": -0.17}, {"ligand": "Me", "count": 3, "distances_Å": {"Sn–C": 2.146}, "bond_order": 0.89, "relaxed_force_constant_N_per_m": 214, "ligand's_intrinsic_charge_e": -0.29}], "angles_degrees": {"C–Sn–C": [110], "C–Sn–H": [109]}, "centre's_charge_e": {"intrinsic": 1.03, "Bader": 1.55}, "dipole_moment_D": 0.58, "highest_filled_level_eV": -7.83, "orbital_gap_eV": 7.56, "zero_point_energy_kJ_per_mol": 300.8, "entropy_at_298_K_J_per_mol_K": 370, "strongest_harmonic_infrared_bands_[cm⁻¹,km/mol]": [[513, 147], [765, 155], [787, 101], [1889, 217], [3155, 43]], "atoms_Å": "Sn 0.000 0.000 0.000; H -1.042 -1.278 0.495; C 1.783 -0.826 -0.864; H 2.446 -0.023 -1.187; H 1.535 -1.443 -1.728; H 2.308 -1.441 -0.134; C -1.004 1.217 -1.455; H -1.919 1.633 -1.033; H -0.357 2.038 -1.764; H -1.262 0.625 -2.333; C 0.515 1.197 1.705; H -0.380 1.625 2.156; H 1.028 0.592 2.452; H 1.176 2.009 1.400"}}, {"species": "MeN=CHMe", "name": "N-methylethanimine", "formula": "C3H7N", "smiles": "CC=NC", "spin": "singlet"}], "run_times": ["search over shapes, conformers and spins, with the learned potential OrbMol-v2, 3 runs (11 to 25 atoms): 27 to 255 s each on 4 vCPUs (AMD EPYC).", "PBE0-D3(BJ) relaxations and vibrations, in the DFT code (25 atoms): 475 s on 8 vCPUs (AMD EPYC).", "single points in four functionals, with PBE0's charges and bond orders, in the DFT code, 2 runs (25 atoms): 195 to 225 s each on 8 vCPUs (AMD EPYC).", "PBE0-D3(BJ) relaxations and vibrations, in the DFT code, 2 runs (11 to 14 atoms): 15 to 156 s each on 4 vCPUs (AMD EPYC).", "single points in four functionals, with PBE0's charges and bond orders, in the DFT code, 2 runs (11 to 14 atoms): 34 to 93 s each on 4 vCPUs (AMD EPYC).", "PBE0 single points without and with spin–orbit coupling, in the DFT code, 2 runs (25 atoms): 23 to 24 s each on 8 vCPUs (AMD EPYC).", "CCSD(T) in a triple-zeta basis, and MP2 in a quadruple-zeta one, in the DFT code, 2 runs (25 atoms): 528 to 696 s each on 32 vCPUs (AMD EPYC).", "PBE0 single points without and with spin–orbit coupling, in the DFT code, 2 runs (11 to 14 atoms): 4 to 12 s each on 4 vCPUs (AMD EPYC).", "CCSD(T) in a triple-zeta basis, and MP2 in a quadruple-zeta one, in the DFT code (14 atoms): 51 s on 16 vCPUs (AMD EPYC).", "CCSD(T) in a triple-zeta basis, and MP2 in a quadruple-zeta one, in the DFT code (11 atoms): 12 s on 8 vCPUs (AMD EPYC).", "search for the saddle point, with the learned potential OrbMol-v2 (25 atoms): 651 s on 4 vCPUs (AMD EPYC).", "PBE0-D3(BJ) saddle search and vibrations, in the DFT code (25 atoms): 284 s on 8 vCPUs (AMD EPYC)."]}